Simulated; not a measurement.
{"formula": "TaFe2Ir", "space_group": "P4/mmm", "property": "orbital make-up of the electronic states", "method": {"name": "r²SCAN, with Löwdin's projections of the states", "program": "our DFT code", "known_error": "In our tests on 61 crystals, our DFT code and VASP agreed within 0.05 eV on a centre and 1 point on a share nine times in ten, but another choice of orbitals often changes a share by 10 to 60% of itself, and typically moves a centre by 0.1 eV, or by 0.3 for an early metal's d and 0.7 for a metal's p."}, "notes": ["Our DFT code projects the states on free atoms' orbitals, made orthogonal by Löwdin's method, and our own script averages over energy, so counts and shares are approximate.", "A shell's centre is the mean energy of the middle 80% of its filled states, over all its element's atoms, and its marks are the means around their 10% and 90% points. Its count includes its share of the bonds, so a formally empty shell has one too.", "Energies are from the Fermi level, and states are counted down to −12 eV, or −17 for Ta 5d. A shell may have gaps between its marks, so its centre is a mean and needn't be a level. Weight in a distant band can pull a mark far out, and the centre too.", "Densities of states are of both spins, and are converged to about 5%, except beside narrow peaks and in dips. Those at the Fermi level are averaged over about 0.1 eV, so beside a steep edge they take in its tail.", "The rest of the states lies in shells that aren't named, such as most elements' outer s, or in no orbital, as between the atoms. Most metals' empty p shells aren't projected on, so their neighbours' counts and shares take in part of that weight.", "These states are calculated without spin–orbit coupling, which would split Ir 5d and Ta 5d.", "The remaining notes are on the crystal's structure and ground state.", "r²SCAN puts the magnetic metals Cr, Fe and Co too low in energy beside many of their compounds, so one that has been made can seem unstable, most of all where that element is among its competing phases.", "r²SCAN can give a metal moments that are too large, or that the real one lacks, and can choose the wrong order."], "structure": {"cell": {"a": 3.861, "c": 3.66}, "sites": [["Ta", "1a", 0, 0, 0], ["Fe", "2e", 0, 0.5, 0.5], ["Ir", "1c", 0.5, 0.5, 0]], "relaxed_in": "r²SCAN", "starting_structure": "a calculated one from the Alexandria database"}, "values": {"filled_shells": {"Ta 5d": {"electrons_per_atom": 4.1, "centre_eV": -3.07, "lower_mark_eV": -5.7, "upper_mark_eV": -0.7}, "Fe 3d": {"electrons_per_atom": 6.7, "centre_eV": -2.61, "lower_mark_eV": -4.8, "upper_mark_eV": -0.7}, "Ir 5d": {"electrons_per_atom": 8.0, "centre_eV": -3.66, "lower_mark_eV": -5.5, "upper_mark_eV": -1.4}}, "states_at_the_fermi_level_per_eV_per_atom": 0.59, "mean_states_per_eV_per_atom_in_ranges_from_the_fermi_level": {"−1.5 to 0 eV": 1.02, "−0.3 to 0 eV": 0.64, "0 to 0.3 eV": 0.59, "0 to 1.5 eV": 0.71}, "shares_at_the_fermi_level_percent": {"Fe 3d": 60, "Ta 5d": 18, "Ir 5d": 12, "the rest": 10}, "states_at_the_fermi_level_per_eV_per_atom_of_its_element": {"Ta 5d": 0.43, "Fe 3d": 0.71, "Ir 5d": 0.28}}, "ground_state": {"method": "r²SCAN", "program": "our DFT code", "energy_above_hull_meV_per_atom": 101, "magnetic_order": "antiferromagnetic"}, "notes_on_the_results": {"notes": ["Within 1.5 eV of the Fermi level the density of states, per eV and atom and averaged over about 0.1 eV, is highest (1.30) at −1.30 eV. Within 1.5 eV of the Fermi level it is lowest (0.59) at +0.25 eV."]}, "run_times": {"this_property": ["Our DFT code, r²SCAN single point with density of states (4 atoms, 810 k-points, 5,202-point k-mesh for the density of states, spin-polarised): 26 s on 16 vCPUs (AMD EPYC)."]}}